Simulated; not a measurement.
{"property": "formation energy and charge levels of a defect in a 2D semiconductor or insulator", "host": "monolayer MoS₂ (2H)", "formula": "MoS2", "defect": "Ag on a site of Mo", "symbol": "Ag_Mo", "series": ["Atoms on a site of Mo, in monolayer MoS₂, with what is put in changing", "Monolayers with Ag on the site of a cation, with the host changing"], "method": "Plane-wave PAW DFT in our DFT code, on a free-standing monolayer that repeats only in its plane, with no symmetry and no vibrations. r²SCAN+rVV10 made 84 rough relaxations in a cell of 48 sites at one k-point, from different sites, remade bonds, random moves and net spins, and from the lowest neutral shapes among 120 relaxations in the learned potential PET-MAD and in another. r²SCAN+rVV10 relaxed the lowest few at each charge in the main cell of 108 sites at Γ, and HSE06, which has no dispersion here, relaxed the lowest few of those, and each charge's shape at the next. r²SCAN+rVV10 also tried HSE06's lowest. rev-vdW-DF2 relaxed only r²SCAN+rVV10's lowest, or failing that HSE06's. Each of these three functionals has its own lattice, which is held. Forces were brought under 0.025 eV/Å. The charges from −2 to +2 were tried. The screened hybrid is a single point on HSE06's structure. It is r²SCAN with a share of exact exchange that follows the sheet's calculated screening, from 6% at short range to 100% at long range. Spin–orbit coupling is only in the values that name it, which are single points with any moment along the normal. Each listed charge's lowest state in the main cell was tested by our DFT code's search for lower electronic states. A charged cell is corrected to a lone defect by our own form of the dielectric-slab correction (after Komsa and others, Phys. Rev. X 4, 031044), with r²SCAN+rVV10's static polarisabilities and the far atoms' potentials.", "lab_check_and_known_error": "This kind missed its lab check for levels, sites and ionisation energies, and passed it for the type of doping. The levels were measured by tunnelling in Mo and W dichalcogenides on substrates, while these sheets are free, and are themselves uncertain by 0.1 to 0.35 eV. With spin–orbit shifts added, HSE06's one-electron levels missed 21 measured depths by 0.30 eV on average (14% of the gap, against a mark of 10%), mostly by being shallower, and ordered 87% of clearly different pairs rightly. Its charge transition levels missed 12 by 0.29 eV (15%), the screened hybrid's by 0.27 (14%), and both ordered only 55% rightly. HSE06 had the measured type of doping in 24 of 26 cases, and the site, shape or spin in 10 of 14, some of them measured on thicker crystals, and two hosts' ionisation energies missed by 3% on average. Before doubtful measurements were set aside those were 25 of 29, 10 of 15 and, for three hosts, 6%. No formation energy was checked against a measurement. In r²SCAN+rVV10, and mostly in Mo and W dichalcogenides, a cell about twice as large moved formation energies and levels by 0.02 eV on average (under 1% of the mean energy or gap), though a shallow carrier's can move by 0.2. In that functional VASP repeated 49 formation energies to 0.02 eV on average (0.7% of their mean size), and 99 levels to under 0.01 eV (0.3% of the gap). In 59 cases from across this kind, a search with three times the starts found an HSE06 state that was over 0.1 eV lower (4% of a typical gap) at 10 of 195 charges, by up to 0.85 eV, though at none in a Mo or W dichalcogenide.", "definitions": "A defect counts as named while its guests stay near their sites and no other atom leaves its own by most of a bond. Other defects of the same atoms, such as swaps, weren't searched in full. Charge transition levels are thermodynamic, between the lowest shapes and spins found at each charge, and include the weakly screened energy of charging a sheet in vacuum. Of the band gaps, only the screened hybrid's and G₀W₀'s have that energy too, so a level just beyond another method's edge (a negative depth) can be inside a free sheet's gap. The screened hybrid's depths can be a few tenths of an eV too large, as its gap is mostly wider than G₀W₀'s and lacks spin–orbit coupling. A substrate or a dielectric would narrow the gap, and make donors and acceptors shallower. A carrier spreads over the cell if its mean weight on the outer half of the atoms is over 60% of that on all. A charge that is only such a carrier isn't counted, and a method that doesn't hold a charge has no value for its levels. A defect that is positive at mid-gap acts as a donor, and one that is negative as an acceptor, while a neutral one may still be a deep trap. There two charges are given where a level lies within 0.1 eV, and a neutral defect's spread carrier counts as given up. The screening length is 2π times the in-plane polarisability. One-electron levels are Kohn–Sham eigenvalues above that method's valence band, aligned by the far atoms with no charge correction. They're among the ten bands on either side of the last filled one, less those that spread over the cell. Without spin or spin–orbit coupling each holds two electrons. HSE06's solid reservoirs have r²SCAN+rVV10's cells, which are scaled to its own minimum unless they hold layers, chains or molecules. In a limit that is rich in one of the host's elements, the monolayer sets the other's, and no further compound is considered. A method in which the monolayer is unstable against its elements has no such limits. Heights count from the bent sheet, and nearest atoms are in Å from the defect's middle, with z along the normal. Moments are Hirshfeld's. A small v is a vacancy.", "notes": ["Ag_Mo(-1) has another spin within 0.05 eV in HSE06, so its spin is undecided.", "In HSE06 the level to the charge +2 lies well inside the valence band, and isn't listed."], "host_values": {"lattice_constants_Å": {"HSE06": [3.15], "r²SCAN+rVV10": [3.172], "rev-vdW-DF2": [3.17]}, "bonds_in_HSE06_Å": {"Mo–S": [2.39]}, "band_gap_eV": {"HSE06": 2.22, "screened hybrid": 2.75, "r²SCAN+rVV10": 1.77, "rev-vdW-DF2": 1.73, "r²SCAN+rVV10 with spin–orbit coupling": 1.73, "G₀W₀ from r²SCAN, on HSE06's structure": 2.49}, "valence_band_from_the_vacuum_eV": {"HSE06": -6.38, "screened hybrid": -6.66, "r²SCAN+rVV10": -6.16, "rev-vdW-DF2": -6.16, "r²SCAN+rVV10 with spin–orbit coupling": -6.12}, "static_screening_length_in_r²SCAN+rVV10_Å": 42.2, "formation_energy_eV_per_formula_unit": {"HSE06": -2.92, "r²SCAN+rVV10": -2.78, "rev-vdW-DF2": -2.68}}, "formation_energy_when_neutral_eV": {"from fcc Ag and bcc Mo": {"HSE06": 7.56, "r²SCAN+rVV10": 6.97, "rev-vdW-DF2": 6.77}, "on the two limits": "They are lower bounds, since a guest's own compounds with the host's elements may form first, which can raise them by several eV.", "Mo-rich, with Ag from fcc Ag": {"HSE06": 7.56, "r²SCAN+rVV10": 6.97, "rev-vdW-DF2": 6.77}, "S-rich, with Ag from fcc Ag": {"HSE06": 4.64, "r²SCAN+rVV10": 4.2, "rev-vdW-DF2": 4.09}}, "charge_with_the_Fermi_level_at_mid_gap": {"HSE06": "0", "screened hybrid": "0", "r²SCAN+rVV10": "0", "rev-vdW-DF2": "0"}, "charges_stable_within_the_gap": {"HSE06": [1, 0, -1], "screened hybrid": [1, 0, -1]}, "charge_transition_levels": [{"transition": "(+1/0)", "from_the_vacuum_eV": {"HSE06": -5.88, "screened hybrid": -5.88, "r²SCAN+rVV10": -5.88, "rev-vdW-DF2": -5.87, "r²SCAN+rVV10 with spin–orbit coupling": -5.88}, "above_the_valence_band_eV": {"HSE06": 0.49, "screened hybrid": 0.78, "r²SCAN+rVV10": 0.28, "rev-vdW-DF2": 0.29, "r²SCAN+rVV10 with spin–orbit coupling": 0.25}, "below_the_conduction_band_eV": {"HSE06": 1.73, "screened hybrid": 1.97, "r²SCAN+rVV10": 1.48, "rev-vdW-DF2": 1.44, "r²SCAN+rVV10 with spin–orbit coupling": 1.48}}, {"transition": "(0/-1)", "from_the_vacuum_eV": {"HSE06": -4.9, "screened hybrid": -4.92, "r²SCAN+rVV10": -4.91, "rev-vdW-DF2": -4.77, "r²SCAN+rVV10 with spin–orbit coupling": -4.9}, "above_the_valence_band_eV": {"HSE06": 1.48, "screened hybrid": 1.74, "r²SCAN+rVV10": 1.25, "rev-vdW-DF2": 1.39, "r²SCAN+rVV10 with spin–orbit coupling": 1.22}, "below_the_conduction_band_eV": {"HSE06": 0.74, "screened hybrid": 1.01, "r²SCAN+rVV10": 0.51, "rev-vdW-DF2": 0.34, "r²SCAN+rVV10 with spin–orbit coupling": 0.51}}, {"transition": "(-1/-2)", "from_the_vacuum_eV": {"HSE06": -3.86, "screened hybrid": -3.83, "r²SCAN+rVV10": -3.89, "rev-vdW-DF2": -4.02, "r²SCAN+rVV10 with spin–orbit coupling": -3.89}, "above_the_valence_band_eV": {"HSE06": 2.51, "screened hybrid": 2.83, "r²SCAN+rVV10": 2.27, "rev-vdW-DF2": 2.14, "r²SCAN+rVV10 with spin–orbit coupling": 2.23}, "below_the_conduction_band_eV": {"HSE06": -0.29, "screened hybrid": -0.07, "r²SCAN+rVV10": -0.5, "rev-vdW-DF2": -0.41, "r²SCAN+rVV10 with spin–orbit coupling": -0.5}}], "agreement_of_the_methods": "HSE06, r²SCAN+rVV10 and rev-vdW-DF2 agree on the sign of the formation energy from the elements, and span 0.79 eV, or 10% of the largest. HSE06, screened hybrid, r²SCAN+rVV10 and rev-vdW-DF2 agree on its charge at mid-gap. From the vacuum, the 4 functionals' (+1/0) levels span 0.01 eV, or 0% of HSE06's gap. From the vacuum, the 4 functionals' (0/-1) levels span 0.15 eV, or 7% of HSE06's gap. From the vacuum, the 4 functionals' (-1/-2) levels span 0.19 eV, or 9% of HSE06's gap.", "states": [{"charge": 1, "method": "HSE06", "net_spin_μB": 0, "structure": "One Ag lies 0.37 Å along the normal from a site of Mo, with 6 S at 2.46 (×3) and 2.82 (×3) Å and 6 Mo at 3.23 Å.", "Bader_charges_e": ["Ag +0.39"], "one_electron_levels_in_the_gap_eV": {"HSE06": ["0.16 (×2): filled, 79% on S, 11% on Ag, 10% on Mo", "1.13 (×2): empty, 54% on Mo, 39% on S, 7% on Ag", "1.51: empty, 60% on Mo, 36% on S"], "r²SCAN+rVV10 with spin–orbit coupling": ["0.15 (×2): filled", "0.18 (×2): filled", "0.64 (×2): empty", "0.70 (×2): empty", "0.96 (×2): empty"]}, "charge_correction_eV": 0.73, "nearest_atoms": ["Ag 0.00 0.00 0.40", "S 1.82 -1.05 1.68", "S 0.00 2.10 1.68", "S -1.82 -1.05 1.68", "S -1.75 -1.01 -1.56", "S 0.00 2.02 -1.56", "S 1.75 -1.01 -1.57", "Mo 1.65 -2.75 0.02", "Mo -1.55 2.80 0.03", "Mo 3.20 -0.06 0.02", "Mo 1.55 2.80 0.02", "Mo -3.20 -0.06 0.03", "Mo -1.65 -2.75 0.03"], "next_states_found": [{"higher_by_eV": {"HSE06": 0.07}, "net_spin_μB": 2, "structure": "One Ag lies 0.06 Å along the normal and 0.27 Å sideways from a site of Mo, with 6 S at 2.49 (×2), 2.50 (×2), 2.69 and 2.81 Å and 6 Mo at 2.98, 3.03, 3.15, 3.32, 3.37 and 3.49 Å."}, {"higher_by_eV": {"HSE06": 0.11}, "net_spin_μB": 4, "structure": "One Ag lies 0.14 Å sideways from a site of Mo, with 6 S at 2.51 (×4) and 2.58 (×2) Å and 6 Mo at 3.09 (×2), 3.26 (×2) and 3.33 (×2) Å."}]}, {"charge": 0, "method": "HSE06", "net_spin_μB": 1, "structure": "One Ag lies 0.31 Å along the normal and 0.19 Å sideways from a site of Mo, with 6 S at 2.47, 2.49 (×2), 2.66 and 2.84 (×2) Å and 6 Mo at 3.07 (×2), 3.21 (×2) and 3.42 (×2) Å.", "largest_moments_μB": ["Mo 0.35", "Mo 0.35", "S 0.07", "Ag 0.06"], "Bader_charges_e": ["Ag +0.40"], "one_electron_levels_in_the_gap_eV": {"HSE06": ["0.36 (×2): up, filled, 80% on S, 12% on Ag, 8% on Mo", "0.53: up, filled, 56% on Mo, 39% on S, 5% on Ag", "1.40: up, empty, 52% on Mo, 40% on S, 8% on Ag", "1.55: up, empty, 59% on Mo, 36% on S, 5% on Ag", "0.39: down, filled, 81% on S, 10% on Ag, 9% on Mo", "0.45: down, filled, 77% on S, 14% on Ag, 9% on Mo", "1.40: down, empty, 57% on Mo, 37% on S, 6% on Ag", "1.45: down, empty, 50% on Mo, 41% on S, 9% on Ag", "1.82: down, empty, 64% on Mo, 32% on S"], "r²SCAN+rVV10 with spin–orbit coupling": ["0.33: filled", "0.37: filled", "0.40: filled", "0.46: filled", "0.51: filled", "0.92 (×2): empty", "0.99: empty", "1.05: empty", "1.24: empty"]}, "nearest_atoms": ["Ag 0.00 0.00 -0.35", "S -1.76 -1.01 -1.76", "S 0.19 2.12 -1.62", "S 1.94 -0.89 -1.63", "S 0.18 2.09 1.57", "S 1.89 -0.89 1.57", "S -1.63 -0.94 1.54", "Mo -1.52 -2.65 -0.07", "Mo -3.06 0.02 -0.06", "Mo -1.36 2.89 -0.02", "Mo 1.82 -2.61 -0.02", "Mo 3.39 0.09 0.01", "Mo 1.77 2.90 0.01"], "next_states_found": [{"higher_by_eV": {"HSE06": 0.05}, "net_spin_μB": 5, "structure": "One Ag lies on a site of Mo, with 6 S at 2.52 Å and 6 Mo at 3.23 Å."}, {"higher_by_eV": {"HSE06": 0.06}, "net_spin_μB": 3, "structure": "One Ag lies 0.20 Å sideways from a site of Mo, with 6 S at 2.49 (×2), 2.51 (×2), 2.72 and 2.74 Å and 6 Mo at 3.07, 3.10, 3.12, 3.29, 3.32 and 3.45 Å."}]}, {"charge": -1, "method": "HSE06", "net_spin_μB": 4, "structure": "One Ag lies 0.25 Å sideways from a site of Mo, with 6 S at 2.48 (×4), 2.74 and 2.77 Å and 6 Mo at 3.02 (×2), 3.25 (×2) and 3.44 (×2) Å.", "largest_moments_μB": ["Mo 0.42", "Mo 0.42", "Ag 0.39", "Mo 0.33", "Mo 0.33", "Mo 0.30", "Mo 0.30"], "Bader_charges_e": ["Ag +0.47"], "one_electron_levels_in_the_gap_eV": {"HSE06": ["0.32: up, filled, 84% on S, 9% on Ag, 7% on Mo", "0.39: up, filled, 76% on S, 17% on Ag, 6% on Mo", "0.52: up, filled, 57% on Mo, 38% on S, 5% on Ag", "0.70: up, filled, 51% on Mo, 43% on S, 6% on Ag", "0.87: up, filled, 60% on Mo, 34% on S, 6% on Ag", "2.16: up, empty, 77% on Mo, 22% on S", "0.73: down, filled, 84% on S, 10% on Ag, 7% on Mo", "1.77 (×3): down, empty, 50% on S, 40% on Mo, 11% on Ag", "2.07: down, empty, 69% on Mo, 28% on S"], "r²SCAN+rVV10 with spin–orbit coupling": ["0.38: filled", "0.51 (×2): filled", "0.66: filled", "0.70: filled", "0.83: filled", "1.23 (×2): empty", "1.29: empty", "1.50: empty"]}, "charge_correction_eV": 0.78, "nearest_atoms": ["Ag 0.00 0.00 -0.02", "S 1.51 -1.14 -1.61", "S -0.23 1.88 -1.61", "S -0.23 1.87 1.60", "S 1.51 -1.13 1.60", "S -1.95 -1.12 -1.59", "S -1.95 -1.12 1.59", "Mo 3.01 -0.16 -0.01", "Mo 1.37 2.69 -0.01", "Mo -3.44 -0.17 0.00", "Mo -1.87 -2.89 0.00", "Mo -1.81 2.70 0.00", "Mo 1.43 -2.91 0.00"], "next_states_found": [{"higher_by_eV": {"HSE06": 0.02}, "net_spin_μB": 2, "structure": "One Ag lies 0.25 Å along the normal and 0.15 Å sideways from a site of Mo, with 6 S at 2.50 (×2), 2.54, 2.69 (×2) and 2.83 Å and 6 Mo at 3.08 (×2), 3.27 (×2) and 3.34 (×2) Å."}, {"higher_by_eV": {"HSE06": 0.06}, "net_spin_μB": 2, "structure": "One Ag lies 0.30 Å sideways from a site of Mo, with 6 S at 2.48 (×4), 2.77 and 2.79 Å and 6 Mo at 2.98, 3.00, 3.22, 3.29, 3.47 and 3.49 Å. Its moments are opposed (a broken-symmetry state), so this isn't a true gap between multiplets."}]}, {"charge": -2, "method": "HSE06", "net_spin_μB": 1, "structure": "One Ag lies 0.13 Å along the normal and 0.06 Å sideways from a site of Mo, with 6 S at 2.56 (×2), 2.58, 2.64 and 2.70 (×2) Å and 6 Mo at 3.17 (×2), 3.24 (×2) and 3.28 (×2) Å.", "largest_moments_μB": ["Mo 0.35", "Mo 0.35", "Mo -0.30", "Mo -0.30", "Mo 0.28", "Mo 0.28", "Ag 0.09"], "Bader_charges_e": ["Ag +0.42"], "one_electron_levels_in_the_gap_eV": {"HSE06": ["0.88 (×2): up, filled, 76% on S, 16% on Ag, 8% on Mo", "1.11 (×2): up, filled, 51% on Mo, 42% on S, 8% on Ag", "1.99: up, empty, 63% on Mo, 32% on S, 5% on Ag", "0.93: down, filled, 77% on S, 15% on Ag, 8% on Mo", "0.99: down, filled, 74% on S, 15% on Ag, 11% on Mo", "1.09: down, filled, 48% on Mo, 44% on S, 9% on Ag", "1.94: down, empty, 55% on Mo, 37% on S, 8% on Ag", "2.14: down, empty, 67% on Mo, 29% on S"], "r²SCAN+rVV10 with spin–orbit coupling": ["0.64 (×2): filled", "0.78: filled", "0.96 (×2): filled", "1.01 (×2): filled", "1.39: empty", "1.48 (×2): empty"]}, "charge_correction_eV": 3.12, "nearest_atoms": ["Ag 0.00 0.00 -0.14", "S -0.05 2.09 -1.62", "S -1.83 -1.00 -1.63", "S 1.78 -1.03 -1.69", "S -0.05 2.06 1.59", "S -1.81 -0.98 1.59", "S 1.72 -0.99 1.59", "Mo 1.61 -2.73 -0.03", "Mo 3.17 -0.03 -0.03", "Mo -1.63 2.85 0.00", "Mo -3.28 -0.02 0.00", "Mo 1.51 2.86 -0.01", "Mo -1.72 -2.73 -0.01"], "next_states_found": [{"higher_by_eV": {"HSE06": 0.04}, "net_spin_μB": 1, "structure": "One Ag lies 0.38 Å sideways from a site of Mo, with 6 S at 2.46 (×4) and 2.81 (×2) Å and 6 Mo at 2.93 (×2), 3.29 (×2) and 3.56 (×2) Å. Its moments are opposed (a broken-symmetry state), so this isn't a true gap between multiplets."}, {"higher_by_eV": {"HSE06": 0.05}, "net_spin_μB": 3, "structure": "One Ag lies 0.34 Å sideways from a site of Mo, with 6 S at 2.46 (×4), 2.78 and 2.80 Å and 6 Mo at 2.94, 2.97, 3.23, 3.34, 3.47 and 3.55 Å."}]}], "lowest_neutral_shapes_of_the_search": [{"method": "r²SCAN+rVV10, roughly, in the small cell", "above_the_lowest_eV": 0.0, "net_spin_μB": 3, "structure": "One Ag lies 0.23 Å sideways from a site of Mo, with 6 S at 2.50 (×4), 2.73 and 2.76 Å and 6 Mo at 3.04 (×2), 3.24 (×2) and 3.41 (×2) Å."}, {"method": "r²SCAN+rVV10, roughly, in the small cell", "above_the_lowest_eV": 1.36, "net_spin_μB": 1, "structure": "One Ag lies 0.68 Å sideways from a site of Mo, with 6 S at 2.44 (×4) and 2.57 (×2) Å and 4 Mo at 2.72 (×2), 3.37 and 3.40 Å. Of the host's atoms, these have drawn together: S–S from 3.11 to 2.14 Å."}], "run_times": ["r²SCAN+rVV10 single point in our DFT code (48 atoms): 16 s on 4 vCPUs (AMD EPYC).", "r²SCAN+rVV10 rough relaxations of the search, up to eight in turn, in our DFT code, 24 runs (48 atoms): 57 to 2,391 s each on 4 vCPUs (AMD EPYC, Intel Xeon).", "relaxations with a learned potential, and not DFT (48 atoms): 15 s on one shared H100.", "relaxations with the learned potential PET-MAD, and not DFT (48 atoms): 136 s on 16 vCPUs (AMD EPYC).", "r²SCAN+rVV10 single point in our DFT code, 7 runs (108 atoms): 25 to 216 s each on 16 vCPUs (AMD EPYC, Intel Xeon).", "r²SCAN+rVV10 relaxation in our DFT code, 15 runs (108 atoms): 32 to 278 s each on 16 vCPUs (AMD EPYC, Intel Xeon).", "HSE06 single point in our DFT code (108 atoms): 13 s on one H200.", "HSE06 relaxation in our DFT code, 4 runs (108 atoms): 289 to 1,030 s each on 16 vCPUs (AMD EPYC, Intel Xeon).", "HSE06 relaxation in our DFT code, 20 runs (108 atoms): 10 to 27 s each on one H200.", "HSE06 search for a lower electronic state in our DFT code, 5 runs (108 atoms): 432 to 2,536 s each on 32 vCPUs (AMD EPYC, Intel Xeon).", "r²SCAN+rVV10 search for a lower electronic state in our DFT code, 9 runs (108 atoms): 160 to 1,431 s each on 16 vCPUs (AMD EPYC, Intel Xeon).", "screened hybrid single point in our DFT code (108 atoms): 22 s on one H200.", "screened hybrid single point with a search for a lower electronic state in our DFT code (108 atoms): 1,672 s on 32 vCPUs (Intel Xeon).", "rev-vdW-DF2 single point in our DFT code (108 atoms): 21 s on 16 vCPUs (AMD EPYC).", "rev-vdW-DF2 relaxation with a search for a lower electronic state in our DFT code, 5 runs (108 atoms): 68 to 205 s each on 16 vCPUs (AMD EPYC, Intel Xeon).", "r²SCAN+rVV10 spin–orbit single point in our DFT code (108 atoms): 10 s on one H200.", "r²SCAN+rVV10 spin–orbit single point with a search for a lower electronic state in our DFT code (108 atoms): 836 s on 32 vCPUs (Intel Xeon).", "HSE06 search for a lower electronic state in our DFT code, 4 runs (108 atoms): 27 to 38 s each on one H200.", "screened hybrid single point with a search for a lower electronic state in our DFT code, 4 runs (108 atoms): 33 to 77 s each on one H200.", "r²SCAN+rVV10 spin–orbit single point with a search for a lower electronic state in our DFT code, 4 runs (108 atoms): 14 to 35 s each on one H200."]}